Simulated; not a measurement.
{"formula": "CuV2O6", "space_group": "C2/m", "property": "vacancy", "of": {"defect": "O vacancy", "site": ["O", "4i", 0.3464, 0, 0.892], "charge": 0}, "method": {"name": "r²SCAN supercell, relaxed in a fixed cell", "program": "dft", "known_error": "In 25 pure metals the vacancy's energy was 0.3 eV from the measured one on average and up to 1.1 eV off, and O's in twelve oxides 0.8 eV and up to 1.9; no alloy or metallic compound was checked, and of magnetic compounds only two oxides, whose O vacancies were 0.3 and 0.9 eV too high."}, "notes": ["It is in an antiferromagnetic supercell of 108 atoms that repeats every 10.5 Å.", "In the compound the chemical potential of O is at most its element's, and wherever it is lower, the vacancy costs less by as much.", "Only the neutral defect was calculated, though in a crystal with a gap a charged one may cost less.", "An element's sites are numbered in the order in which the structure lists them.", "The remaining notes are on the crystal's structure and ground state.", "r²SCAN can choose the wrong magnetic order, or give one to a crystal that really has none."], "caution": "The crystal's structure or ground state is in some doubt; see the notes after the results.", "structure": {"cell": {"a": 9.199, "b": 3.502, "c": 6.507, "beta": 109.02}, "sites": [["Cu", "2a", 0, 0, 0], ["V", "4i", 0.1986, 0, 0.6646], ["O", "4i", 0.0372, 0, 0.7337], ["O", "4i", 0.3033, 0, 0.4278], ["O", "4i", 0.3464, 0, 0.892]], "relaxed_in": "r²SCAN", "starting_structure": "a calculated one from the Open Quantum Materials Database"}, "values": {"formation_energy_with_its_atom_put_in_its_element_eV": 1.86, "the_same_with_no_atom_moved_eV": 4.06, "element_as": "O₂ molecules", "change_of_net_moment_muB": null}, "ground_state": {"method": "r²SCAN", "program": "dft", "energy_above_hull_meV_per_atom": 8, "magnetic_order": "antiferromagnetic"}, "notes_on_the_results": {"notes": ["Of the sites that DFT relaxed, the cheapest is O3.", "Relaxing moves the nearest atom, V, by 0.83 Å outwards. The distances that shorten by 0.4 Å or more, to under 3.6 Å, are 1 O–V from 2.79 to 1.79 Å, 1 V–V from 3.58 to 3.02 Å, 1 Cu–V from 4.11 to 3.34 Å, 2 O–V from 3.87 to 3.31 Å and 2 O–V from 3.92 to 3.44 Å.", "It has a net moment of 0.71 μB. This cell's electrons don't divide between the spins in whole numbers, as a lone defect's would, so its moment is unsure. The crystal's gap in r²SCAN is 1.22 eV, and the vacancy leaves 1.0 electrons in it, about 0.4 eV above the valence band, and 2.0 electrons in levels about 0.1 eV under the conduction band. Further filled levels lie up to about 0.2 eV above the valence band. In so small a cell, the vacancy's energy can lie 0.5 eV from a lone one's.", "A learned potential (PET-OMat) finds the crystal itself ready to distort, which may be its own error, so DFT started from the undistorted crystal. Other minima weren't looked for, and one may be lower. Also relaxed: O1, 1.06 eV higher (its largest move is V's 0.50 Å and its highest filled level lies about 1.2 eV above the valence band); O2, 1.83 eV higher (its largest move is O's 0.35 Å and its highest filled level lies about 1.2 eV above the valence band).", "The remaining notes are on the crystal's structure and ground state.", "The crystal lies 8 meV per atom above another structure of this formula, one from the Materials Project in space group P-1.", "Without a U, the gap in r²SCAN of a compound with moments on an open d shell can be several times too narrow."]}, "run_times": {"this_property": ["The learned potential PET-OMat, relaxations of a supercell with a vacancy (107 atoms, 3 defect positions): 2.9 min on 16 vCPUs (AMD EPYC).", "r²SCAN relaxation in a fixed cell, 5 runs (6 k-points, spin-polarised): from 1.7 min (108 atoms, 6 steps) to 9.3 min (107 atoms, 10 steps) on 16 vCPUs (Intel Xeon), summing to 22 min.", "r²SCAN single point, 7 runs (spin-polarised): from 11 s (18 atoms, 90 k-points) to 2.7 min (107 atoms, 15 k-points) on 16 vCPUs, summing to 13 min.", "r²SCAN single point (18 atoms, 36 k-points, spin-polarised): 16 s on 4 vCPUs (AMD EPYC).", "Together these used 9.9 vCPU-hours.", "Its runs, timed or not, include those on the perfect crystal, but not any shared ones behind its element's energy."]}}